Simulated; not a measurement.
{"material": "amorphous SiO₂/largely crystalline HfO₂ with an oxide layer of 75% Be and 25% Ti", "family": "dipole layers between amorphous silica and largely crystalline hafnia", "design": {"dopant": "Ti", "codopant": "Be", "share": 75}, "added_cations_1e14_per_cm2": {"Be": 5.44, "Ti": 1.81}, "method": "Learned potentials made this structure. NEP89 quenched the two films, and PET-MAD relaxed them, and then, with every mass set to 25 u, melted the middle of the stack at 5000 K, held it at 3200 K for 4.5 ps, cooled it to 1400 K in 9 ps and then to 100 K, and relaxed it. r²SCAN at 500 eV (PAW, Γ point, dipole correction) then relaxed it for up to 12 steps, towards 0.12 eV/Å. Atoms tagged 0 stayed where the potentials put them, and those tagged 2 moved as one body. The undoped stacks' and crystalline oxides' values were calculated beforehand in the DFT code, with the same PAW files. A threshold shift is the vacuum step of a blank, which is the same stack with a layer of HfO₂, less this stack's.", "check_against_measurements": "This method missed its check: for six elements, differences between mean shifts were 0.32 V off, where 0.25 was allowed and predicting no change gives 0.44. That supports a large change's direction, and not its size. The other quantities are unchecked. No measured shift was compared for Be. Measured with Ti alone, in other stacks: about +0.25 V for 1 nm of its oxide (Maeng et al., Applied Physics Letters 96, 082905, 2010).", "limits": "There is no silicon channel, gate metal or fixed charge, and the layer was put at the interface by hand. The potentials have no explicit long-range electrostatics. PET-MAD's energies favour large dipoles more than r²SCAN's do, so it probably exaggerates differences between layers. The slab's free faces can set its gap. The melt's height is fixed by an assumed volume for each oxide, which the added thickness mostly repeats.", "note": "This is one small glass. Its step scatters from glass to glass by 0.6 to 1.2 V, depending on the layer, so only the mean of many is a prediction. A state's shares are as the DFT code divides it among the atoms, and another division would give other shares.", "zero_of_the_shifts": "The blank only adds HfO₂ to HfO₂, which should shift nothing, yet its vacuum step lies 0.26 ± 0.05 V from that of the stack with no layer, for an unknown cause. So the zero of these shifts is unsure by about that much, and those from the blank were mostly more negative than the measured ones.", "threshold_shift_of_all_cells_V": {"mean": 0.125, "standard_error": 0.074, "cells": 128, "mean_from_the_stack_with_no_layer": 0.389}, "r2SCAN": {"vacuum_step_hafnia_less_silica_eV": -1.11, "slab_gap_eV": 3.122, "highest_filled_state_shares": {"O": 0.95, "Si": 0.0, "Hf": 0.04, "Ti": 0.0, "Be": 0.0}, "lowest_empty_state_shares": {"O": 0.19, "Si": 0.01, "Hf": 0.0, "Ti": 0.79, "Be": 0.01}, "threshold_shift_V": -0.818, "largest_force_left_eV_per_angstrom": 0.112, "dopants": {"Be": {"effective_coordination_number": 3.28, "oxygen_bond_angstrom": 1.602, "share_of_its_oxygens_on_Si": 0.61, "share_of_its_oxygens_on_Hf": 0.61}, "Ti": {"effective_coordination_number": 4.18, "oxygen_bond_angstrom": 1.869, "share_of_its_oxygens_on_Si": 0.56, "share_of_its_oxygens_on_Hf": 0.33}}, "Si_O_Si_bridges": 40, "oxygens_on_one_Si": 16, "O_O_bonds": 0}, "structure_from_the_learned_potentials": {"cell_angstrom": [10.5, 10.5, 28.0], "elements": "O O O O Si O O Si Si Si O O Si O O O O Si Si O O O O O Si Si O Si O O O O O Si Si Si O Si Si Si Si O O O O O O Si O O O O O O O O O O Si Si Si O O Si O O Si O O O Si O O O O O Hf O O Hf O O O O Hf O O O O O O O Hf O Hf O Hf O O Hf O O Hf Hf Hf Hf O Hf Hf O O Hf O O Hf O O O O O O Hf Hf O Hf O O O O O Hf Hf Hf O O Hf O Hf O O Hf O O O Ti O O Be O O O O Be O Be O O Be Be O Ti Be", "tags": "101101000001100010010001011001010111111110001101100101011110111010010001211112222122122111112211122211121112211212122121211121121212222212211222111111111111111111", "positions_angstrom": [[2.29, 6.077, 10.528], [8.428, 9.501, 7.466], [1.243, 2.601, 9.672], [0.479, 6.713, 12.721], [6.46, 1.243, 5.99], [7.142, 6.568, 11.529], [7.334, 5.438, 5.707], [0.918, 10.482, 6.504], [5.293, 10.36, 8.235], [8.407, 6.592, 6.165], [3.147, 2.494, 6.073], [8.953, 4.986, 12.607], [7.387, 8.171, 11.348], [2.041, 4.934, 6.043], [6.105, 4.55, 7.957], [6.341, 0.931, 7.582], [4.939, 10.315, 9.801], [0.314, 2.493, 8.317], [7.405, 8.448, 8.162], [2.227, 9.984, 9.989], [0.814, 1.424, 7.227], [8.409, 8.034, 5.335], [5.873, 8.886, 7.773], [4.709, 5.345, 10.105], [0.693, 5.272, 6.911], [3.046, 9.135, 14.835], [5.678, 1.854, 12.349], [3.574, 0.929, 6.118], [9.287, 2.164, 8.71], [5.272, 2.76, 9.808], [3.861, 0.274, 7.594], [4.592, 8.945, 14.255], [2.281, 0.068, 5.606], [0.801, 9.505, 9.333], [0.609, 5.43, 15.861], [10.345, 5.468, 11.993], [6.442, 4.821, 13.456], [0.963, 6.498, 9.704], [9.094, 1.271, 10.074], [7.373, 5.089, 12.216], [3.709, 9.597, 10.593], [7.872, 6.982, 7.657], [10.147, 10.115, 5.556], [5.003, 0.852, 5.32], [7.288, 0.162, 13.774], [0.541, 8.035, 9.893], [0.218, 3.897, 7.576], [6.4, 2.428, 10.97], [2.006, 1.876, 12.198], [9.927, 5.966, 6.14], [1.153, 6.205, 8.139], [3.975, 7.994, 10.575], [7.592, 0.254, 5.33], [0.347, 9.89, 17.506], [3.555, 4.084, 8.084], [7.514, 1.294, 10.466], [4.099, 6.25, 12.58], [7.155, 3.844, 11.162], [0.861, 2.567, 11.247], [6.264, 4.364, 6.325], [3.818, 6.41, 10.972], [10.038, 10.448, 9.797], [10.26, 5.631, 10.374], [4.898, 4.13, 8.997], [0.883, 4.049, 12.043], [6.743, 2.852, 5.875], [3.355, 4.049, 6.458], [0.194, 6.998, 15.62], [0.94, 9.397, 7.708], [4.732, 4.597, 5.77], [8.635, 9.6, 5.857], [7.519, 8.504, 9.766], [4.546, 9.513, 20.865], [9.874, 1.963, 11.354], [9.607, 1.394, 16.614], [7.654, 8.102, 14.647], [2.147, 3.547, 13.705], [7.314, 0.766, 22.624], [2.017, 9.511, 20.658], [0.774, 2.513, 22.247], [7.314, 7.769, 22.636], [1.475, 5.234, 14.472], [7.314, 4.262, 22.63], [4.871, 4.267, 22.673], [0.714, 0.723, 15.677], [4.871, 7.761, 22.675], [4.55, 2.515, 20.859], [8.603, 7.724, 19.049], [9.846, 4.487, 16.048], [8.605, 4.445, 18.991], [3.11, 4.32, 19.093], [5.807, 4.698, 18.685], [6.019, 2.514, 22.253], [9.793, 9.512, 20.867], [2.282, 6.116, 18.636], [0.824, 7.527, 18.364], [9.297, 3.244, 17.455], [4.872, 0.765, 22.675], [7.265, 6.022, 20.675], [6.018, 9.513, 22.256], [5.804, 9.623, 16.559], [0.583, 2.909, 18.269], [2.05, 9.344, 18.442], [0.769, 6.014, 22.249], [2.444, 2.509, 18.415], [6.155, 2.758, 18.653], [6.093, 7.698, 18.128], [3.431, 7.763, 21.144], [6.014, 6.014, 22.256], [8.524, 0.546, 19.004], [8.715, 8.716, 12.109], [8.678, 7.765, 21.158], [3.009, 0.589, 19.016], [7.264, 9.515, 20.671], [7.215, 6.033, 18.598], [4.548, 6.015, 20.856], [10.126, 4.267, 22.678], [7.971, 6.626, 16.772], [2.068, 7.766, 22.622], [4.969, 6.468, 14.95], [9.794, 6.017, 20.863], [9.582, 7.897, 17.243], [6.25, 7.718, 15.972], [3.034, 9.353, 16.468], [3.434, 4.264, 21.141], [3.726, 10.286, 12.064], [4.867, 1.192, 14.691], [2.021, 2.516, 20.658], [10.146, 9.854, 14.616], [2.068, 4.26, 22.615], [4.485, 0.726, 16.687], [3.436, 0.764, 21.142], [8.682, 4.265, 21.156], [10.127, 0.765, 22.676], [9.797, 2.517, 20.864], [0.773, 9.511, 22.248], [3.319, 7.788, 18.966], [8.684, 0.764, 21.153], [2.067, 0.761, 22.612], [2.258, 10.408, 14.175], [6.955, 9.627, 18.491], [2.018, 6.02, 20.663], [10.125, 7.762, 22.68], [7.27, 2.519, 20.669], [5.644, 10.37, 13.192], [6.158, 9.061, 12.0], [4.438, 2.567, 17.529], [1.141, 6.909, 14.082], [5.709, 0.678, 18.525], [2.511, 7.704, 14.298], [8.396, 9.48, 17.045], [1.017, 2.415, 14.689], [4.066, 7.223, 13.873], [1.73, 5.229, 16.985], [5.034, 5.196, 13.856], [4.132, 3.708, 13.9], [2.421, 1.322, 16.672], [2.565, 0.494, 12.766], [9.308, 0.227, 17.663], [7.364, 2.752, 17.206], [8.604, 9.358, 13.83], [5.046, 2.44, 13.742]]}, "structure_after_r2SCAN": {"cell_angstrom": [10.5, 10.5, 28.0], "elements": "O O O O Si O O Si Si Si O O Si O O O O Si Si O O O O O Si Si O Si O O O O O Si Si Si O Si Si Si Si O O O O O O Si O O O O O O O O O O Si Si Si O O Si O O Si O O O Si O O O O O Hf O O Hf O O O O Hf O O O O O O O Hf O Hf O Hf O O Hf O O Hf Hf Hf Hf O Hf Hf O O Hf O O Hf O O O O O O Hf Hf O Hf O O O O O Hf Hf Hf O O Hf O Hf O O Hf O O O Ti O O Be O O O O Be O Be O O Be Be O Ti Be", "tags": "101101000001100010010001011001010111111110001101100101011110111010010001211112222122122111112211122211121112211212122121211121121212222212211222111111111111111111", "positions_angstrom": [[2.282, 6.036, 10.506], [8.428, 9.501, 7.466], [1.257, 2.556, 9.652], [0.469, 6.626, 12.653], [6.46, 1.243, 5.99], [7.228, 6.482, 11.49], [7.334, 5.438, 5.707], [0.918, 10.482, 6.504], [5.293, 10.36, 8.235], [8.407, 6.592, 6.165], [3.147, 2.494, 6.073], [8.992, 4.846, 12.579], [7.419, 8.087, 11.32], [2.041, 4.934, 6.043], [6.105, 4.55, 7.957], [6.341, 0.931, 7.582], [4.937, 10.306, 9.794], [0.314, 2.493, 8.317], [7.405, 8.448, 8.162], [2.209, 9.952, 9.991], [0.814, 1.424, 7.227], [8.409, 8.034, 5.335], [5.873, 8.886, 7.773], [4.725, 5.346, 10.075], [0.693, 5.272, 6.911], [3.043, 8.983, 14.723], [5.704, 1.762, 12.297], [3.574, 0.929, 6.118], [9.287, 2.164, 8.71], [5.253, 2.744, 9.795], [3.861, 0.274, 7.594], [4.583, 8.784, 14.152], [2.281, 0.068, 5.606], [0.785, 9.469, 9.329], [0.57, 5.212, 15.714], [10.362, 5.358, 11.947], [6.482, 4.739, 13.419], [0.947, 6.464, 9.703], [9.082, 1.231, 10.042], [7.42, 5.002, 12.183], [3.705, 9.556, 10.552], [7.872, 6.982, 7.657], [10.147, 10.115, 5.556], [5.003, 0.852, 5.32], [7.309, 0.062, 13.726], [0.516, 7.999, 9.889], [0.218, 3.897, 7.576], [6.401, 2.375, 10.928], [2.004, 1.76, 12.141], [9.927, 5.966, 6.14], [1.153, 6.205, 8.139], [3.962, 7.959, 10.498], [7.592, 0.254, 5.33], [0.347, 9.699, 17.356], [3.555, 4.084, 8.084], [7.502, 1.236, 10.411], [4.106, 6.178, 12.51], [7.175, 3.778, 11.116], [0.863, 2.481, 11.216], [6.264, 4.364, 6.325], [3.807, 6.387, 10.927], [10.016, 10.406, 9.764], [10.259, 5.55, 10.333], [4.898, 4.13, 8.997], [0.913, 3.958, 11.993], [6.743, 2.852, 5.875], [3.355, 4.049, 6.458], [0.187, 6.792, 15.499], [0.94, 9.397, 7.708], [4.732, 4.597, 5.77], [8.635, 9.6, 5.857], [7.528, 8.474, 9.754], [4.567, 9.279, 20.685], [9.869, 1.901, 11.33], [9.546, 1.162, 16.398], [7.624, 7.912, 14.466], [2.18, 3.397, 13.635], [7.336, 0.532, 22.445], [2.038, 9.277, 20.479], [0.796, 2.279, 22.067], [7.336, 7.535, 22.457], [1.478, 5.083, 14.35], [7.336, 4.028, 22.451], [4.892, 4.033, 22.494], [0.722, 0.55, 15.558], [4.892, 7.527, 22.496], [4.571, 2.281, 20.68], [8.632, 7.49, 18.881], [9.792, 4.286, 15.864], [8.609, 4.202, 18.801], [3.101, 4.102, 18.919], [5.812, 4.487, 18.516], [6.041, 2.28, 22.074], [9.814, 9.278, 20.688], [2.297, 5.897, 18.463], [0.841, 7.32, 18.206], [9.268, 3.0, 17.247], [4.894, 0.531, 22.496], [7.287, 5.788, 20.496], [6.039, 9.279, 22.077], [5.822, 9.44, 16.428], [0.534, 2.609, 18.084], [2.045, 9.12, 18.3], [0.791, 5.78, 22.07], [2.417, 2.299, 18.26], [6.166, 2.548, 18.512], [6.117, 7.491, 17.988], [3.453, 7.529, 20.965], [6.035, 5.78, 22.077], [8.542, 0.328, 18.82], [8.754, 8.664, 12.044], [8.7, 7.531, 20.978], [3.025, 0.366, 18.836], [7.286, 9.281, 20.492], [7.231, 5.804, 18.424], [4.57, 5.781, 20.677], [10.148, 4.033, 22.498], [7.978, 6.422, 16.601], [2.089, 7.532, 22.443], [4.932, 6.293, 14.898], [9.816, 5.783, 20.684], [9.592, 7.699, 17.096], [6.269, 7.537, 15.844], [3.043, 9.177, 16.352], [3.456, 4.03, 20.962], [3.754, 10.212, 12.031], [4.853, 1.038, 14.591], [2.042, 2.282, 20.479], [10.192, 9.625, 14.523], [2.089, 4.026, 22.436], [4.483, 0.528, 16.602], [3.458, 0.53, 20.962], [8.704, 4.031, 20.977], [10.149, 0.531, 22.496], [9.818, 2.283, 20.684], [0.794, 9.277, 22.069], [3.333, 7.567, 18.782], [8.706, 0.53, 20.974], [2.089, 0.527, 22.433], [2.248, 10.253, 14.075], [6.966, 9.427, 18.337], [2.04, 5.786, 20.483], [10.147, 7.528, 22.501], [7.291, 2.285, 20.49], [5.667, 10.259, 13.148], [6.17, 8.944, 11.959], [4.433, 2.356, 17.417], [1.138, 6.766, 14.011], [5.711, 0.465, 18.422], [2.504, 7.547, 14.227], [8.392, 9.258, 16.864], [1.034, 2.291, 14.624], [4.056, 7.067, 13.816], [1.661, 4.97, 16.857], [5.065, 5.041, 13.832], [4.172, 3.586, 13.836], [2.435, 1.127, 16.522], [2.564, 0.38, 12.697], [9.301, 0.004, 17.467], [7.334, 2.498, 17.037], [8.604, 9.227, 13.776], [5.059, 2.305, 13.675]]}, "run_times": ["melt and quench of 2 cells with the learned potential PET-MAD, 64 runs (162 atoms): 3,351 to 7,059 s each on 4 vCPUs (AMD EPYC).", "r²SCAN relaxation, 128 runs (162 atoms): 124 to 1,234 s each on 16 vCPUs (AMD EPYC, Intel Xeon).", "HSE06 single point, 4 runs (162 atoms): 381 to 1,154 s each on 16 vCPUs (AMD EPYC, Intel Xeon)."]}